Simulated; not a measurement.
{"formula": "La3PdAg2In3", "space_group": "P-62m", "property": "relaxed structure and formation energy", "method": {"name": "r²SCAN", "program": "dft", "known_error": "On alloys and other crystals with few anions or none in our tests, it missed measured formation enthalpies by 0.05 eV per atom and volumes by 1.5% on average. Its competing phases and elements may have used any of our builds. Put on one zero, their energies agreed within 0.13 meV per atom in nine of ten, but about one magnetic run in fifty ended in another state."}, "notes": ["A learned potential took the relaxation's first steps, and DFT finished it. No distortion of lower symmetry was looked for, except any that an order of spins or orbitals brings, so the crystal may be unstable against one.", "The hull is built from a list of measured and predicted phases of these elements, in the same method. Most of those were relaxed by a learned potential and then loosely by DFT, which in a few left the potential's cell as it was.", "In our tests the cohesive energies of 22 transition metals missed by 0.4 eV per atom on average, and a compound carries its elements' errors in proportion.", "The states at the Fermi level are averaged over about 0.1 eV.", "The formation energy is relative to double hcp La, fcc Pd (ferromagnetic in r²SCAN, unlike the real metal; the moments lower that metal by about 10 meV per Pd atom), fcc Ag and tetragonal In.", "Our list of phases has no other structure of this formula, so none was compared."], "structure": {"cell": {"a": 7.732, "c": 4.404}, "sites": [["La", "3f", 0.4072, 0, 0], ["Pd", "1a", 0, 0, 0], ["Ag", "2d", "1/3", "2/3", 0.5], ["In", "3g", 0.7619, 0, 0.5]], "relaxed_in": "r²SCAN", "before_relaxation": {"source": "a calculated one from the Open Quantum Materials Database", "space_group": "P-62m", "cell": {"a": 7.868, "c": 4.251}, "sites": [["La", "3f", 0.4082, 0, 0], ["Pd", "1a", 0, 0, 0], ["Ag", "2d", "1/3", "2/3", 0.5], ["In", "3g", 0.7558, 0, 0.5]]}}, "values": {"formation_energy_eV_per_atom": -0.63, "energy_above_hull_meV_per_atom": 29, "cohesive_energy_eV_per_atom": 3.83, "band_gap_eV": 0.0, "states_at_fermi_level_per_eV_per_atom": 0.65, "unenhanced_sommerfeld_coefficient_mJ_per_K2_per_mol_of_atoms": 1.53, "density_g_per_cm3": 7.89, "volume_Å3_per_atom": 25.33, "magnetic_order": "none", "dimensions_of_bonding": 3, "is_polar": false, "nearest_neighbours_Å": {"Pd–In": 2.87, "Ag–In": 3.01, "La–Pd": 3.15}, "neighbours": {"La": "1 Pd at 3.15 Å, 4 Ag at 3.22 Å and 6 In (4 at 3.51 and 2 at 3.52 Å)", "Pd": "6 In at 2.87 Å and 3 La at 3.15 Å", "Ag": "3 In at 3.01 Å and 6 La at 3.22 Å", "In": "2 Pd at 2.87 Å, 2 Ag at 3.01 Å, 2 In at 3.19 Å and 6 La (4 at 3.51 and 2 at 3.52 Å)"}, "lowest_mixture_of_other_formulas": [{"formula": "LaAgIn", "space_group": "Imm2", "share_of_atoms": 0.5, "formation_energy_eV_per_atom": -0.546, "structure_is_from": "Alexandria"}, {"formula": "La3Pd2AgIn3", "space_group": "P-62m", "share_of_atoms": 0.5, "formation_energy_eV_per_atom": -0.773, "structure_is_from": "OQMD"}], "energy_above_that_mixture_meV_per_atom": 29}, "notes_on_the_results": {"notes": ["No lower state came from starting with parallel or opposed spins. The first, coarse run had moments, which died in the relaxation."]}, "run_times": {"relaxation_and_ground_state": ["The learned potential PET-MAD, first guess at the structure, which DFT may not use (9 atoms): 11 s on 4 vCPUs (Intel Xeon).", "r²SCAN single point, 10 runs: from 13 s (9 atoms, 200 k-points, light settings) to 60 s (18 atoms, 100 k-points, spin-polarised, light settings) on 4 vCPUs (AMD EPYC), summing to 5.1 min.", "r²SCAN single point, 3 runs (18 atoms, spin-polarised, light settings): from 61 s (144 k-points) to 78 s (100 k-points) on 16 vCPUs, summing to 3.4 min.", "r²SCAN relaxation, 3 runs (9 atoms): from 51 s (539 k-points, 5 steps) to 67 s (225 k-points, spin-polarised, 6 steps) on 16 vCPUs, summing to 3.0 min.", "r²SCAN single point with band energies (9 atoms, 225 k-points, bands at 116 k-points): 15 s on 16 vCPUs (AMD EPYC).", "Together these used 2.1 vCPU-hours."]}}